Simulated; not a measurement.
{"formula": "Ag5IO6", "space_group": "R-3c", "property": "band gap", "method": {"name": "HSE06, without phonons or spin–orbit coupling, but for the values that name the coupling", "program": "dft", "known_error": "In our tests on 80 compounds of Cu or Ag, HSE06 missed the measured gap by 0.35 eV on average, and was usually too narrow."}, "notes": ["The change that spin–orbit coupling makes to the gap is from HSE06 made self-consistent with it.", "Coordinates of k are in the reciprocal axes of the conventional cell."], "caution": "The crystal's structure or ground state is in some doubt; see the notes after the results.", "values": {"band_gap_eV": 1.1, "gap_type": "indirect", "valence_top_at": "zone-boundary point k = (0, 0.5, 1)", "conduction_bottom_at": "Γ", "least_direct_gap_eV": 1.18, "least_direct_gap_at": "Γ", "band_gap_with_spin_orbit_eV": 1.09, "least_direct_gap_with_spin_orbit_eV": 1.17}, "measured": ["Measured: band gap 1.4 eV (optical)."], "structure": {"cell": {"a": 5.9, "c": 32.557}, "sites": [["Ag", "12c", 0, 0, 0.1486], ["Ag", "18e", 0.2962, 0, 0.25], ["I", "6b", 0, 0, 0], ["O", "36f", 0.051, 0.2873, 0.4666]], "relaxed_in": "r²SCAN", "starting_structure": "a measured one from the Crystallography Open Database"}, "ground_state": {"method": "r²SCAN", "program": "dft", "energy_above_hull_meV_per_atom": 0, "band_gap_eV": 0.31, "band_gap_with_spin_orbit_eV": 0.31, "magnetic_order": "none"}, "notes_on_the_results": {"notes": ["The coupling changes the ground state's gap by at most a third, and on average narrows its direct gaps by under a third of the least one, so the bands are taken not to be inverted by it.", "The remaining notes are on the crystal's structure and ground state.", "The ground state's band edges weren't searched for again with spin–orbit coupling, so its gap with that may be too wide."]}, "run_times": {"this_property": ["HSE06 single point with band energies, 3 runs (24 atoms): from 44 s (49 k-points, bands at 4 k-points) to 1.7 min (25 k-points, bands at 4 k-points) on 16 vCPUs, summing to 3.6 min.", "HSE06+SOC single point (24 atoms, 32 k-points): 2.4 min on 32 vCPUs (AMD EPYC).", "Together these used 2.2 vCPU-hours."]}}